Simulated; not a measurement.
{"material": "P4/mmm TiAlN₂(001) [rock salt (100)] on P6₃/mmc Zn(0001)", "family": "joints between two conductors", "design": {"substrate": "Zn", "film": "TiAlN2", "fit": 1}, "method": "One abrupt interface between two stoichiometric slabs in vacuum, at 0 K, with the film strained to the substrate. Indices are on the axes of each space group's standard setting. Each crystal was relaxed beforehand in r²SCAN+rVV10 in VASP. The learned potential PET-MAD ranked its faces and endings, and with D3 chose the arrangement, and but for magnetic metals and some other magnets set the film's thinning and inner displacements and each slab's far face, which DFT holds as they are. r²SCAN+rVV10 in our DFT code (PAW, 480 eV, dipole correction) relaxed up to 6 Å on each side of the interface, and the same atoms of each slab alone, for up to three pairs of endings. The values are those of the pair with the highest work of separation less the cost of its two cuts, which is the potential's less what the bare slabs gain in DFT.", "check_against_measurements": {"summary": "The works were compared with published values for 30 pairs. The 6 pairs of solid elements, whose values rest on estimated surface energies, were 0.27 J/m² off (root mean square), but the 24 of a metal on a carbide, nitride or boride, mostly measured as liquid drops and then raised by 28% (the median by which the solid metals' calculated surface energies exceed their liquids' measured surface tensions), were 1.3 J/m² too high on average, and their differences hardly beat predicting none (1.15 against 1.26 J/m²). The work functions of 41 faces, nearly all of elements, were 0.31 eV off, and 0.11 eV too low on average. Works between other compounds, and the distance, are unchecked. About a fifth of the library was added after this comparison: most of its magnets, ordered alloys and semimetals, every crystal of over 24 atoms, and those with Pr, Nd or a noble gas.", "properties": {"work of separation": {"bar": "missed, with an error in a change of 1.18 J/m², against a bar of 0.45 and 1.44 for predicting no change", "least_change_taken_as_resolved": "1.45 J/m²"}, "contact potential": {"bar": "missed, with an error in a change of 0.41 eV, against a bar of 0.30 and 0.82 for predicting no change", "least_change_taken_as_resolved": "0.45 eV"}}}, "warnings": ["Under this face, TiAlN₂'s ordered cell has planes with unlike shares of Al and Ti, where a random alloy's are alike. So its bare levels and the values belong to this ordering and ending, and needn't be the alloy's.", "TiAlN₂ is a small ordered cell, which stands for a crystal whose mixed atoms are usually disordered.", "Nothing tests how far the two crystals would react in time, or whether this interface could be grown. Other faces, endings or oxygen contents can give very different values."], "substrate": {"formula": "Zn", "space_group": "P6_3/mmc", "lattice_lengths_A": [2.628, 2.628, 4.727], "face": "(0001)", "cells_in_the_ending": 1, "outer_planes_before_relaxing": "Zn, Zn at 2.4 Å", "bare_work_function_eV": 4.26}, "film": {"formula": "TiAlN2", "space_group": "P4/mmm", "lattice_lengths_A": [2.923, 2.923, 4.207], "face": "(001)", "cells_in_the_ending": 1, "outer_planes_before_relaxing": "TiN, AlN at 2.1 Å", "on_the_relaxed_bare_face": "each element's outermost atom lies at a depth of 0.0 Å for N, 0.0 Å for Ti and 2.1 Å for Al", "note": "The lattice lengths are the unstrained crystal's, and the bare levels the strained film's.", "bare_work_function_eV": 1.71}, "fit": "11 cells of TiAlN₂(001) on 16 of Zn(0001), with [310] along [7-5-20], in 95.7 Å² and 212 atoms; the film is strained by +2.5% and −0.7% in the plane and −0.4% along its normal", "values": {"work_of_separation_J_per_m2": 1.55, "shortest_distance_across_A": 2.27, "contact_potential_eV": -2.55}, "standard_errors": {}, "definitions": {"work_of_separation_J_per_m2": "The energy to part the interface into two relaxed slabs, with the film still strained.", "shortest_distance_across_A": "The shortest distance between an atom of the substrate and one of the film.", "contact_potential_eV": "The film's work function less the substrate's, on the bare faces that join."}, "search": ["the learned potential PET-MAD, with D3's dispersion, relaxed 32 placings of 2 pairs of endings, and has a work of separation of 1.73 J/m² for this one", "Zn ends, before relaxing and in one cell of its face, in Zn, Zn at 2.4 Å", "TiAlN₂ ends, before relaxing and in one cell of its face, in TiN, AlN at 2.1 Å", "TiAlN₂'s indices are on its ordered cell's axes, and its (001) is the (100) face of its parent rock salt"], "other_endings": ["in the same DFT with TiAlN₂ ending in AlN, TiN at 2.1 Å, which ranks 0.59 J/m² behind: contact potential −1.59 eV and work of separation 0.97 J/m², with a bare work function of 2.67 eV for TiAlN₂ and N–Zn nearest across (its joined cell's furthest atom, of Zn, moved 0.48 Å)"], "bonding": "shortest distance across 2.27 Å (N–Zn, the film's atom first); contacts within 1.17 times their covalent radii and 0.7 Å of both atoms' shortest: Ti–Zn 24.0 per nm² at 2.80–3.29 Å", "structure": {"cell_A": [[-2.628, 9.103, 0.0], [-10.511, 0.0, 0.0], [0.0, 0.0, 35.84]], "symbols": "Zn Zn Zn Zn Zn Zn Zn Zn Zn Zn Zn Zn Zn Zn Zn Zn Zn Zn Zn Zn Zn Zn Zn Zn Zn Zn Zn Zn Zn Zn Zn Zn Zn Zn Zn Zn Zn Zn Zn Zn Zn Zn Zn Zn Zn Zn Zn Zn Zn Zn Zn Zn Zn Zn Zn Zn Zn Zn Zn Zn Zn Zn Zn Zn Zn Zn Zn Zn Zn Zn Zn Zn Zn Zn Zn Zn Zn Zn Zn Zn Al N Ti N Al N Ti N Al N Ti N Al N Ti N Al N Ti N Al N Ti N Al N Ti N Al N Ti N Al N Ti N Al N Ti N Al N Ti N Al N Ti N Al N Ti N Al N Ti N Al N Ti N Al N Ti N Al N Ti N Al N Ti N Al N Ti N Al N Ti N Al N Ti N Al N Ti N Al N Ti N Al N Ti N Al N Ti N Al N Ti N Al N Ti N Al N Ti N Al N Ti N Al N Ti N Al N Ti N Al N Ti N Al N Ti N", "substrate_atoms": 80, "positions_from_the_learned_potential_A": [[-6.58, 0.76, 6.73], [-7.89, 1.52, 9.1], [-6.57, 0.76, 11.4], [-7.91, 1.52, 13.75], [-6.65, 0.65, 15.94], [-7.89, 3.03, 6.73], [-9.2, 3.79, 9.1], [-7.88, 3.03, 11.4], [-9.17, 3.8, 13.68], [-7.66, 2.91, 16.51], [-9.2, 5.31, 6.73], [-10.52, 6.07, 9.1], [-9.2, 5.31, 11.4], [-10.48, 6.08, 13.64], [-9.07, 5.24, 16.58], [-10.52, 7.59, 6.73], [-11.83, 8.34, 9.1], [-10.51, 7.59, 11.4], [-11.79, 8.36, 13.66], [-10.61, 7.61, 16.58], [-3.95, 0.76, 6.73], [-5.26, 1.52, 9.1], [-3.94, 0.76, 11.4], [-5.28, 1.48, 13.62], [-3.94, 0.7, 15.92], [-5.26, 3.03, 6.73], [-6.57, 3.79, 9.1], [-5.26, 3.03, 11.4], [-6.6, 3.75, 13.65], [-5.19, 2.97, 15.82], [-6.58, 5.31, 6.73], [-7.89, 6.07, 9.1], [-6.57, 5.31, 11.4], [-7.92, 6.03, 13.69], [-6.57, 5.23, 15.83], [-7.89, 7.59, 6.73], [-9.2, 8.34, 9.1], [-7.88, 7.59, 11.4], [-9.24, 8.32, 13.69], [-7.98, 7.5, 15.88], [-1.32, 0.76, 6.73], [-2.63, 1.52, 9.1], [-1.31, 0.76, 11.4], [-2.64, 1.54, 13.64], [-1.37, 0.83, 15.82], [-2.64, 3.03, 6.73], [-3.95, 3.79, 9.1], [-2.63, 3.03, 11.4], [-3.94, 3.81, 13.62], [-2.61, 3.1, 15.9], [-3.95, 5.31, 6.73], [-5.26, 6.07, 9.1], [-3.94, 5.31, 11.4], [-5.26, 6.06, 13.63], [-3.9, 5.34, 15.97], [-5.26, 7.59, 6.73], [-6.57, 8.34, 9.1], [-5.26, 7.59, 11.4], [-6.58, 8.32, 13.63], [-5.26, 7.56, 15.97], [-9.2, 0.76, 6.73], [-10.52, 1.52, 9.1], [-9.2, 0.76, 11.4], [-10.46, 1.52, 13.67], [-9.43, 0.85, 16.52], [-10.52, 3.03, 6.73], [-1.32, 3.79, 9.1], [-10.51, 3.03, 11.4], [-1.26, 3.8, 13.68], [-10.43, 3.11, 15.94], [-11.83, 5.31, 6.73], [-2.63, 6.07, 9.1], [-11.82, 5.31, 11.4], [-2.59, 6.08, 13.7], [-11.73, 5.36, 15.89], [-2.64, 7.59, 6.73], [-3.95, 8.34, 9.1], [-2.63, 7.59, 11.4], [-3.94, 8.36, 13.68], [-2.63, 7.65, 15.85], [-9.73, 1.04, 29.03], [-12.72, 8.07, 29.11], [-12.72, 8.07, 26.97], [-9.73, 1.04, 26.96], [-9.73, 1.04, 24.9], [-12.71, 8.08, 24.9], [-12.72, 8.08, 22.82], [-9.73, 1.04, 22.85], [-9.73, 1.05, 20.76], [-12.72, 8.08, 20.79], [-12.73, 8.07, 18.67], [-9.74, 1.04, 18.81], [-4.23, 8.49, 29.03], [-4.6, 6.42, 29.11], [-4.59, 6.42, 26.97], [-4.24, 8.49, 26.96], [-4.23, 8.49, 24.9], [-4.59, 6.42, 24.9], [-4.59, 6.42, 22.82], [-4.24, 8.49, 22.85], [-4.24, 8.49, 20.75], [-4.6, 6.42, 20.78], [-4.6, 6.42, 18.61], [-4.23, 8.49, 18.81], [-5.67, 0.22, 29.03], [-8.66, 7.25, 29.11], [-8.66, 7.25, 26.97], [-5.67, 0.21, 26.96], [-5.67, 0.21, 24.9], [-8.65, 7.25, 24.9], [-8.65, 7.25, 22.82], [-5.67, 0.21, 22.85], [-5.66, 0.22, 20.76], [-8.66, 7.24, 20.79], [-8.64, 7.26, 18.68], [-5.66, 0.21, 18.82], [-10.68, 7.66, 29.03], [-11.05, 5.59, 29.11], [-11.04, 5.59, 26.97], [-10.69, 7.66, 26.96], [-10.68, 7.66, 24.9], [-11.04, 5.59, 24.9], [-11.05, 5.59, 22.82], [-10.69, 7.66, 22.85], [-10.69, 7.67, 20.77], [-11.04, 5.6, 20.79], [-11.06, 5.58, 18.67], [-10.68, 7.66, 18.82], [-2.56, 6.01, 29.03], [-2.93, 3.94, 29.11], [-2.92, 3.94, 26.97], [-2.56, 6.01, 26.96], [-2.56, 6.01, 24.9], [-2.92, 3.94, 24.9], [-2.92, 3.94, 22.82], [-2.56, 6.01, 22.85], [-2.57, 6.01, 20.76], [-2.93, 3.94, 20.78], [-2.95, 3.97, 18.62], [-2.57, 6.01, 18.82], [-6.62, 6.84, 29.03], [-6.99, 4.76, 29.11], [-6.98, 4.76, 26.97], [-6.62, 6.83, 26.96], [-6.62, 6.83, 24.9], [-6.98, 4.77, 24.9], [-6.98, 4.76, 22.82], [-6.62, 6.83, 22.85], [-6.61, 6.84, 20.76], [-6.99, 4.76, 20.78], [-6.97, 4.76, 18.67], [-6.62, 6.83, 18.82], [-9.01, 5.18, 29.03], [-9.38, 3.11, 29.11], [-9.37, 3.11, 26.97], [-9.01, 5.18, 26.96], [-9.01, 5.18, 24.9], [-9.37, 3.11, 24.9], [-9.37, 3.11, 22.82], [-9.01, 5.18, 22.85], [-9.02, 5.18, 20.77], [-9.37, 3.11, 20.79], [-9.4, 3.11, 18.65], [-9.02, 5.18, 18.82], [-11.4, 3.53, 29.03], [-1.25, 1.45, 29.11], [-1.25, 1.45, 26.97], [-11.4, 3.52, 26.96], [-11.4, 3.52, 24.9], [-1.25, 1.46, 24.9], [-1.25, 1.46, 22.82], [-11.4, 3.52, 22.85], [-11.41, 3.52, 20.76], [-1.25, 1.46, 20.77], [-1.28, 1.49, 18.63], [-11.41, 3.53, 18.82], [-4.95, 4.35, 29.03], [-5.31, 2.28, 29.11], [-5.31, 2.28, 26.97], [-4.95, 4.35, 26.96], [-4.95, 4.35, 24.9], [-5.31, 2.28, 24.9], [-5.31, 2.28, 22.82], [-4.95, 4.35, 22.85], [-4.95, 4.35, 20.75], [-5.31, 2.28, 20.78], [-5.29, 2.24, 18.62], [-4.96, 4.35, 18.81], [-7.34, 2.7, 29.03], [-7.7, 0.63, 29.11], [-7.7, 0.63, 26.97], [-7.34, 2.7, 26.96], [-7.34, 2.7, 24.9], [-7.7, 0.63, 24.9], [-7.7, 0.63, 22.82], [-7.34, 2.7, 22.85], [-7.34, 2.7, 20.76], [-7.7, 0.63, 20.79], [-7.68, 0.64, 18.65], [-7.34, 2.7, 18.81], [-3.28, 1.87, 29.03], [-6.27, 8.9, 29.11], [-6.27, 8.9, 26.97], [-3.28, 1.87, 26.96], [-3.28, 1.87, 24.9], [-6.26, 8.9, 24.9], [-6.26, 8.9, 22.82], [-3.28, 1.87, 22.85], [-3.28, 1.87, 20.75], [-6.26, 8.9, 20.78], [-6.25, 8.87, 18.62], [-3.28, 1.87, 18.81]], "relaxed_positions_A": [[-6.58, 0.76, 6.73], [-7.89, 1.52, 9.1], [-6.57, 0.76, 11.4], [-7.91, 1.53, 13.73], [-6.59, 0.71, 15.99], [-7.89, 3.03, 6.73], [-9.2, 3.79, 9.1], [-7.88, 3.03, 11.4], [-9.19, 3.82, 13.69], [-7.75, 2.97, 16.35], [-9.2, 5.31, 6.73], [-10.52, 6.07, 9.1], [-9.2, 5.31, 11.4], [-10.5, 6.1, 13.67], [-9.12, 5.26, 16.53], [-10.52, 7.59, 6.73], [-11.83, 8.34, 9.1], [-10.51, 7.59, 11.4], [-11.8, 8.37, 13.69], [-10.59, 7.61, 16.54], [-3.95, 0.76, 6.73], [-5.26, 1.52, 9.1], [-3.94, 0.76, 11.4], [-5.28, 1.49, 13.65], [-3.95, 0.73, 15.94], [-5.26, 3.03, 6.73], [-6.57, 3.79, 9.1], [-5.26, 3.03, 11.4], [-6.61, 3.77, 13.68], [-5.21, 3.0, 15.87], [-6.58, 5.31, 6.73], [-7.89, 6.07, 9.1], [-6.57, 5.31, 11.4], [-7.93, 6.05, 13.71], [-6.56, 5.29, 15.9], [-7.89, 7.59, 6.73], [-9.2, 8.34, 9.1], [-7.88, 7.59, 11.4], [-9.24, 8.34, 13.71], [-7.94, 7.55, 15.94], [-1.32, 0.76, 6.73], [-2.63, 1.52, 9.1], [-1.31, 0.76, 11.4], [-2.64, 1.53, 13.67], [-1.36, 0.76, 15.88], [-2.64, 3.03, 6.73], [-3.95, 3.79, 9.1], [-2.63, 3.03, 11.4], [-3.95, 3.81, 13.66], [-2.62, 3.04, 15.95], [-3.95, 5.31, 6.73], [-5.26, 6.07, 9.1], [-3.94, 5.31, 11.4], [-5.27, 6.06, 13.66], [-3.93, 5.3, 16.01], [-5.26, 7.59, 6.73], [-6.57, 8.34, 9.1], [-5.26, 7.59, 11.4], [-6.59, 8.31, 13.66], [-5.27, 7.57, 16.01], [-9.2, 0.76, 6.73], [-10.52, 1.52, 9.1], [-9.2, 0.76, 11.4], [-10.48, 1.53, 13.7], [-9.33, 0.81, 16.37], [-10.52, 3.03, 6.73], [-1.32, 3.79, 9.1], [-10.51, 3.03, 11.4], [-1.29, 3.81, 13.72], [-10.5, 3.07, 16.0], [-11.83, 5.31, 6.73], [-2.63, 6.07, 9.1], [-11.82, 5.31, 11.4], [-2.61, 6.08, 13.72], [-11.79, 5.32, 15.96], [-2.64, 7.59, 6.73], [-3.95, 8.34, 9.1], [-2.63, 7.59, 11.4], [-3.95, 8.35, 13.69], [-2.65, 7.58, 15.92], [-9.73, 1.05, 29.07], [-12.72, 8.08, 29.16], [-12.71, 8.08, 27.02], [-9.73, 1.05, 27.01], [-9.73, 1.05, 24.95], [-12.71, 8.08, 24.95], [-12.71, 8.08, 22.86], [-9.73, 1.05, 22.88], [-9.74, 1.05, 20.77], [-12.71, 8.09, 20.8], [-12.74, 8.11, 18.66], [-9.74, 1.06, 18.81], [-4.23, 8.5, 29.07], [-4.6, 6.42, 29.16], [-4.59, 6.42, 27.02], [-4.23, 8.49, 27.01], [-4.23, 8.49, 24.95], [-4.59, 6.42, 24.95], [-4.59, 6.42, 22.86], [-4.23, 8.49, 22.89], [-4.25, 8.5, 20.76], [-4.59, 6.43, 20.8], [-4.59, 6.43, 18.55], [-4.23, 8.5, 18.82], [-5.67, 0.22, 29.07], [-8.66, 7.25, 29.16], [-8.65, 7.25, 27.02], [-5.67, 0.22, 27.01], [-5.67, 0.22, 24.95], [-8.65, 7.25, 24.95], [-8.65, 7.25, 22.86], [-5.67, 0.22, 22.88], [-5.64, 0.22, 20.78], [-8.65, 7.25, 20.8], [-8.63, 7.26, 18.69], [-5.66, 0.2, 18.83], [-10.68, 7.67, 29.07], [-11.05, 5.6, 29.16], [-11.04, 5.6, 27.02], [-10.68, 7.67, 27.01], [-10.68, 7.67, 24.95], [-11.04, 5.6, 24.95], [-11.04, 5.6, 22.86], [-10.68, 7.67, 22.89], [-10.69, 7.67, 20.78], [-11.04, 5.6, 20.81], [-11.07, 5.59, 18.68], [-10.68, 7.67, 18.81], [-2.56, 6.01, 29.07], [-2.92, 3.94, 29.16], [-2.92, 3.94, 27.02], [-2.56, 6.01, 27.01], [-2.56, 6.01, 24.95], [-2.92, 3.94, 24.95], [-2.92, 3.94, 22.86], [-2.56, 6.01, 22.89], [-2.59, 6.01, 20.77], [-2.92, 3.94, 20.8], [-2.93, 3.99, 18.56], [-2.56, 6.03, 18.83], [-6.62, 6.84, 29.07], [-6.99, 4.77, 29.16], [-6.98, 4.77, 27.02], [-6.62, 6.84, 27.01], [-6.62, 6.84, 24.95], [-6.98, 4.77, 24.95], [-6.98, 4.77, 22.86], [-6.62, 6.84, 22.89], [-6.59, 6.84, 20.77], [-6.98, 4.76, 20.8], [-6.95, 4.74, 18.67], [-6.62, 6.82, 18.83], [-9.01, 5.19, 29.07], [-9.37, 3.11, 29.16], [-9.37, 3.11, 27.02], [-9.01, 5.18, 27.01], [-9.01, 5.18, 24.95], [-9.37, 3.11, 24.95], [-9.37, 3.12, 22.86], [-9.01, 5.18, 22.89], [-9.01, 5.18, 20.78], [-9.37, 3.12, 20.8], [-9.39, 3.11, 18.66], [-9.01, 5.18, 18.81], [-11.4, 3.53, 29.07], [-1.25, 1.46, 29.16], [-1.25, 1.46, 27.02], [-11.4, 3.53, 27.01], [-11.4, 3.53, 24.95], [-1.25, 1.46, 24.95], [-1.25, 1.46, 22.86], [-11.4, 3.53, 22.88], [-11.42, 3.53, 20.77], [-1.25, 1.46, 20.79], [-1.27, 1.52, 18.59], [-11.41, 3.55, 18.83], [-4.95, 4.36, 29.07], [-5.31, 2.29, 29.16], [-5.31, 2.29, 27.02], [-4.95, 4.36, 27.01], [-4.95, 4.36, 24.95], [-5.31, 2.29, 24.95], [-5.3, 2.29, 22.86], [-4.95, 4.36, 22.89], [-4.93, 4.35, 20.75], [-5.3, 2.28, 20.79], [-5.28, 2.23, 18.6], [-4.95, 4.35, 18.81], [-7.34, 2.7, 29.07], [-7.7, 0.63, 29.16], [-7.7, 0.63, 27.02], [-7.34, 2.7, 27.01], [-7.34, 2.7, 24.95], [-7.7, 0.63, 24.95], [-7.7, 0.63, 22.86], [-7.34, 2.7, 22.88], [-7.33, 2.7, 20.78], [-7.7, 0.63, 20.8], [-7.68, 0.65, 18.67], [-7.33, 2.69, 18.81], [-3.28, 1.88, 29.07], [-6.27, 8.91, 29.16], [-6.26, 8.91, 27.02], [-3.28, 1.87, 27.01], [-3.28, 1.87, 24.95], [-6.26, 8.91, 24.95], [-6.26, 8.91, 22.86], [-3.28, 1.87, 22.89], [-3.27, 1.87, 20.75], [-6.26, 8.91, 20.8], [-6.25, 8.86, 18.57], [-3.28, 1.87, 18.81]], "largest_force_eV_per_A": 0.055}, "run_times": ["structure search with the learned potential PET-MAD and D3 (212 atoms): 364 s on 16 vCPUs (AMD EPYC).", "r²SCAN+rVV10 relaxation of a slab in our DFT code, 5 runs (80 to 212 atoms): 36 to 471 s each on 16 vCPUs (Intel Xeon).", "r²SCAN+rVV10 single point of a slab in our DFT code, 2 runs (212 atoms): 298 to 305 s each on 60 vCPUs (Intel Xeon).", "r²SCAN+rVV10 single point of a slab in our DFT code, 3 runs (80 to 132 atoms): 86 to 146 s each on 16 vCPUs (Intel Xeon)."]}